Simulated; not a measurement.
{"formula": "MgRu6P4", "space_group": "P-6m2", "property": "relaxed structure and formation energy", "method": {"name": "r²SCAN", "program": "dft", "known_error": "On compounds other than oxides and halides in our tests, it missed measured formation enthalpies by 0.06 eV per atom and volumes by 1.6% on average. Its competing phases and elements may have used any of our builds. Put on one zero, their energies agreed within 0.13 meV per atom in nine of ten, but about one magnetic run in fifty ended in another state."}, "notes": ["A learned potential took the relaxation's first steps, and DFT finished it. No distortion of lower symmetry was looked for, except any that an order of spins or orbitals brings, so the crystal may be unstable against one.", "The hull is built from a list of measured and predicted phases of these elements, in the same method. Most of those were relaxed by a learned potential and then loosely by DFT, which in a few left the potential's cell as it was.", "In our tests the cohesive energies of 22 transition metals missed by 0.4 eV per atom on average, and a compound carries its elements' errors in proportion.", "The states at the Fermi level are averaged over about 0.1 eV.", "A label such as Ru1 counts that element's sites, in the structure's order.", "The formation energy is relative to hcp Mg, hcp Ru and black P (measured enthalpies usually start from red P or else from white P, which lies higher).", "Our list of phases has no other structure of this formula, so none was compared."], "structure": {"cell": {"a": 6.981, "c": 3.536}, "sites": [["Mg", "1a", 0, 0, 0], ["Ru", "3j", 0.5379, 0.4621, 0], ["Ru", "3k", 0.1955, 0.8045, 0.5], ["P", "1c", "1/3", "2/3", 0], ["P", "3k", 0.8147, 0.1853, 0.5]], "relaxed_in": "r²SCAN", "before_relaxation": {"source": "a calculated one, made by putting other elements into a structure from the Materials Project or the Crystallography Open Database and relaxing it with the learned potential PET-OMat", "space_group": "P-6m2", "cell": {"a": 6.987, "c": 3.594}, "sites": [["Mg", "1a", 0, 0, 0], ["Ru", "3j", 0.5377, 0.4623, 0], ["Ru", "3k", 0.1963, 0.8037, 0.5], ["P", "1c", "1/3", "2/3", 0], ["P", "3k", 0.8123, 0.1877, 0.5]]}}, "values": {"formation_energy_eV_per_atom": -0.605, "energy_above_hull_meV_per_atom": 0, "cohesive_energy_eV_per_atom": 5.43, "band_gap_eV": 0.0, "states_at_fermi_level_per_eV_per_atom": 0.39, "unenhanced_sommerfeld_coefficient_mJ_per_K2_per_mol_of_atoms": 0.92, "density_g_per_cm3": 8.4, "volume_Å3_per_atom": 13.57, "magnetic_order": "none", "dimensions_of_bonding": 3, "is_polar": false, "nearest_neighbours_Å": {"Ru–P": 2.3, "Mg–P": 2.85}, "neighbours": {"Mg": "6 P at 2.85 Å and 6 Ru at 2.95 Å [MgP₆ trigonal prism]", "Ru1": "5 P (4 at 2.44 and 1 at 2.47 Å) and 6 Ru (2 at 2.70 and 4 at 2.81 Å)", "Ru2": "4 P (2 at 2.30 and 2 at 2.43 Å), 6 Ru (4 at 2.81 and 2 at 2.89 Å) and 2 Mg at 2.95 Å [RuP₄ tetrahedron, angles 93 to 115°]", "P1": "9 Ru (6 at 2.43 and 3 at 2.47 Å)", "P2": "6 Ru (2 at 2.30 and 4 at 2.44 Å) and 2 Mg at 2.85 Å"}, "shortest_distances_of_other_pairs_Å": {"Mg–Mg": 3.54}, "lowest_mixture_of_other_formulas": [{"formula": "Mg2Ru12P7", "space_group": "P-6", "share_of_atoms": 0.545, "formation_energy_eV_per_atom": -0.575, "structure_is_from": "Alexandria"}, {"formula": "Ru3P2", "space_group": "P-3m1", "share_of_atoms": 0.26, "formation_energy_eV_per_atom": -0.557, "structure_is_from": "Alexandria"}, {"formula": "MgRu2P2", "space_group": "I4/mmm", "share_of_atoms": 0.195, "formation_energy_eV_per_atom": -0.723, "structure_is_by_analogy": true}], "energy_above_that_mixture_meV_per_atom": -6}, "notes_on_the_results": {"notes": ["Through its 6 P, Mg shares faces with 2 Mg, edges with 12 Ru, and corners with 12 Ru. Through its 5 P, Ru1 shares edges with 2 Mg and 8 Ru, and corners with 4 Mg and 12 Ru (Ru–P–Ru 120 to 133°). Through its 4 P, Ru2 shares edges with 2 Mg and 6 Ru, and corners with 14 Ru (Ru–P–Ru 93 to 140°).", "The relaxed crystal is itself among the listed phases, one from OQMD.", "No lower state came from starting with parallel spins."]}, "run_times": {"relaxation_and_ground_state": ["r²SCAN single point, 5 runs (11 atoms): from 12 s (250 k-points, light settings) to 28 s (686 k-points) on 4 vCPUs (AMD EPYC), summing to 99 s.", "r²SCAN relaxation (11 atoms, 297 k-points, 5 steps): 24 s on 4 vCPUs (AMD EPYC).", "r²SCAN relaxation (11 atoms, 686 k-points, 5 steps): 10 s on 16 vCPUs (Intel Xeon).", "r²SCAN single point with band energies (11 atoms, 396 k-points, bands at 158 k-points): 13 s on 16 vCPUs (AMD EPYC).", "Together these used 14 vCPU-minutes."]}}